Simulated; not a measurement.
{"formula": "NaBF4", "space_group": "Cmcm", "property": "relaxed structure and ground state", "method": {"name": "r²SCAN", "program": "ABINIT 10.8.3", "in_general": "The crystal is relaxed with density functional theory in ABINIT, a plane-wave PAW code, using r²SCAN, a meta-GGA functional, with spin. DFT starts from a learned potential's guess (PET-MAD or PET-OMat) where that lies near the starting structure, and from the starting structure too where the guess goes far. A few collinear magnetic orders are tried wherever a moment survives, and the relaxation keeps the starting symmetry unless such an order lowers it. All this is at 0 K, for perfectly ordered crystals, without zero-point energy, spin–orbit coupling, a Hubbard U or long-range dispersion forces. ABINIT's PAW files are the JTH set, which was made with PBE.", "caveats": ["With this program's PAW files, the formation energies of some oxides, nitrides and fluorides lay 0.04 to 0.07 eV per atom from another program's in tests."]}, "values": {"volume_Å3_per_atom": 11.68, "density_g_per_cm3": 2.6, "formation_energy_eV_per_atom": -3.161, "band_gap_eV": 9.08, "least_direct_gap_eV": 9.35, "magnetic_order": "none"}, "structure": {"cell": {"a": 6.786, "b": 6.091, "c": 6.785}, "sites": [["Na", "4c", 0, 0.147, 0.25], ["B", "4c", 0, 0.6505, 0.25], ["F", "8f", 0, 0.2139, 0.5826], ["F", "8g", 0.1678, 0.5163, 0.25]], "relaxed_in": "r²SCAN", "starting_structure": "a measured one from the Crystallography Open Database", "before_relaxation": {"space_group": "Cmcm", "cell": {"a": 6.837, "b": 6.262, "c": 6.792}, "sites": [["Na", "4c", 0, 0.1552, 0.25], ["B", "4c", 0, 0.6608, 0.25], ["F", "8f", 0, 0.208, 0.5846], ["F", "8g", 0.1644, 0.5312, 0.25]]}}, "measured": ["Measured at an unlisted temperature: a = 6.837 Å, b = 6.262 Å and c = 6.792 Å (Brunton, Acta Crystallographica B, 1968; COD 9007507). The relaxed volume is 3.6% smaller. In the measured cell, the relaxed fractional coordinates put every atom within 0.10 Å of its measured place."], "notes_on_the_results": {"notes": ["Relaxed NaBF₄: space group Cmcm, 12 atoms in the primitive cell, 11.68 Å³ per atom, 2.60 g/cm³", "Neighbours: Na has 8 F at 2.29 to 2.52 Å. B has 4 F at 1.40 Å. F1 has 1 B at 1.40 Å and 2 Na at 2.29 and 2.47 Å. F2 has 1 B at 1.40 Å and 2 Na at 2.39 and 2.52 Å. The shortest Na–Na distance is 3.84 Å.", "Formation energy: −3.161 eV per atom, from bcc Na (space group Im-3m), α-rhombohedral B (space group R-3m) and F₂ molecules.", "Magnetism: no moments survive from a start with parallel spins.", "Band gap (r²SCAN): 9.08 eV, indirect, from the zone-boundary point k = (1, 0, 0) to Γ. The least direct gap is 9.35 eV, at Γ. Here k is in the reciprocal axes of the conventional cell."]}, "run_times": {"this_calculation": ["ABINIT, r²SCAN single point, 2 runs (12 atoms): 92 s (32 k-points, spin-polarised, light settings) and 2.1 min (150 k-points) on 16 vCPUs (AMD EPYC).", "The learned potential PET-OMat, finite-difference Hessian to precondition DFT's relaxation (12 atoms): 9 s on 4 vCPUs (AMD EPYC).", "ABINIT, r²SCAN relaxation (12 atoms, 32 k-points, 3 steps): 2.7 min on 16 vCPUs (AMD EPYC).", "ABINIT, r²SCAN single point with band energies (12 atoms, 72 k-points, bands at 117 k-points): 2.4 min on 16 vCPUs (AMD EPYC).", "Together these used 2.3 vCPU-hours."]}}